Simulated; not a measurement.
{"formula": "Cu2TiS3", "space_group": "C2/m", "property": "Seebeck coefficient against doping and temperature", "of": {"carriers": "electrons"}, "method": {"name": "Boltzmann equation at a constant relaxation time, on r²SCAN's bands with spin–orbit coupling", "program": "The DFT code and BoltzTraP2 26.3.1", "known_error": "In our tests on 18 doped crystals with gaps under 1 eV in r²SCAN, it missed 76 measured coefficients by 24 μV/K in the median, and nine in ten by under 100. Our checks add no k-points between the lines that a note describes, so a value can occasionally be off by several times what they show, above all where many bands cross near an edge, as in a supercell."}, "notes": ["Each mass is that of one parabolic band with as many electrons and the same conductivity or Seebeck coefficient. Those are of the electrons alone, and count the undoped crystal's own among them.", "The values without an axis are for grains of all orientations side by side. In so low a symmetry the axes are the conductivity's principal ones, which are found anew at each doping and temperature.", "While one sign of carrier conducts, the coefficient depends on how the relaxation time changes with energy, and not on its length. The second set of values has scattering in proportion to the density of states, which in doped crystals missed measurements by more, nearly always falling short, and sometimes had the wrong sign.", "The highest power factor is sought among the dopings of 10¹⁷ to 10²¹ per cm³ that give the coefficient the carriers' own sign, and leave the Fermi level within 0.5 eV of the gap.", "Doping only moves the Fermi level in the static crystal's bands, which is crude at 10²¹ per cm³. Phonon drag and polarons are left out, and whether the crystal can be so doped or so heated isn't calculated.", "The remaining notes are on the crystal's structure and ground state.", "r²SCAN puts Cu's and Ag's filled d levels too high, so such a compound's gap is typically 0.6 to 1.1 eV too narrow, and can close."], "caution": "Some of these results are doubtful; see the notes after them.", "values": {"net_doping_per_cm3": [1e+18, 1e+19, 1e+20, 1e+21], "seebeck_coefficient_microvolt_per_K": {"300 K": [-598, -403, -208, -38], "600 K": [-12, -270, -262, -69], "900 K": [16, -21, -206, -97]}, "seebeck_coefficient_with_scattering_by_density_of_states_microvolt_per_K": {"300 K": [-571, -376, -183, -20], "600 K": [-112, -300, -239, -49], "900 K": [-108, -134, -219, -72]}, "seebeck_coefficient_by_axis_microvolt_per_K": {"best conducting": {"300 K": [-606, -410, -215, -42], "600 K": [-97, -318, -269, -77], "900 K": [-29, -66, -226, -102]}, "second": {"300 K": [-588, -393, -198, -28], "600 K": [-30, -279, -250, -51], "900 K": [-8, -45, -204, -79]}, "third": {"300 K": [-588, -406, -208, -50], "600 K": [309, 61, -260, -85], "900 K": [237, 216, -57, -128]}}, "conductivity_over_relaxation_time_1e18_per_ohm_m_s": {"300 K": [0.021, 0.21, 2.1, 20], "600 K": [0.23, 0.3, 2.1, 17], "900 K": [1.4, 1.4, 2.2, 15]}, "conductivity_over_relaxation_time_by_axis_1e18_per_ohm_m_s": {"best conducting": {"300 K": [0.035, 0.35, 3.7, 36], "600 K": [0.34, 0.51, 3.7, 32], "900 K": [2.2, 2.3, 4.0, 28]}, "second": {"300 K": [0.024, 0.24, 2.4, 19], "600 K": [0.23, 0.32, 2.2, 16], "900 K": [1.3, 1.3, 2.2, 13]}, "third": {"300 K": [0.0034, 0.034, 0.35, 3.4], "600 K": [0.1, 0.083, 0.35, 3.1], "900 K": [0.59, 0.56, 0.52, 2.9]}}, "undoped_seebeck_coefficient_microvolt_per_K": {"300 K": 180, "600 K": 30, "900 K": 20}, "undoped_seebeck_coefficient_with_scattering_by_density_of_states_microvolt_per_K": {"300 K": null, "600 K": null, "900 K": -105}, "undoped_seebeck_coefficient_by_axis_microvolt_per_K": {"best conducting": {"300 K": -43, "600 K": -55, "900 K": -24}, "second": {"300 K": 193, "600 K": 15, "900 K": -4}, "third": {"300 K": 598, "600 K": 325, "900 K": 239}}, "undoped_conductivity_over_relaxation_time_1e18_per_ohm_m_s": {"300 K": 0.0017, "600 K": 0.22, "900 K": 1.4}, "undoped_conductivity_over_relaxation_time_by_axis_1e18_per_ohm_m_s": {"best conducting": {"300 K": 0.0021, "600 K": 0.34, "900 K": 2.2}, "second": {"300 K": 0.0018, "600 K": 0.23, "900 K": 1.3}, "third": {"300 K": 0.0011, "600 K": 0.11, "900 K": 0.59}}, "undoped_carriers_of_each_sign_per_cm3": {"300 K": 3.2e+16, "600 K": 5.4e+18, "900 K": 3.9e+19}, "fermi_level_above_the_conduction_band_bottom_eV": {"300 K": [-0.12, -0.06, 0.01, 0.17], "600 K": [-0.19, -0.16, -0.04, 0.15], "900 K": [-0.18, -0.17, -0.1, 0.13]}, "conductivity_mass_in_electron_masses": {"300 K": [1.3, 1.3, 1.3, 1.4], "600 K": [1.4, 1.4, 1.4, 1.6], "900 K": [1.5, 1.5, 1.6, 1.9]}, "seebeck_mass_in_electron_masses": {"300 K": [2.3, 2.3, 2.2, 1.3], "600 K": [1.8, 1.8, 1.8, 1.2], "900 K": [1.5, 1.5, 1.5, 1.2]}, "highest_power_factor_over_relaxation_time_1e10_W_per_m_K2_s": {"300 K": 10, "600 K": 18, "900 K": 20}, "doping_at_that_power_factor_per_cm3": {"300 K": 2e+20, "600 K": 3e+20, "900 K": 4e+20}, "seebeck_coefficient_at_that_power_factor_microvolt_per_K": {"300 K": -153, "600 K": -176, "900 K": -166}, "gap_of_these_bands_eV": 0.41}, "structure": {"cell": {"a": 17.871, "b": 3.605, "c": 6.39, "beta": 93.38}, "sites": [["Cu", "4i", 0.0383, 0, 0.1761], ["Cu", "4i", 0.2952, 0, 0.5455], ["Ti", "4i", 0.3513, 0, 0.946], ["S", "4i", 0.0917, 0, 0.8541], ["S", "4i", 0.2424, 0, 0.2132], ["S", "4i", 0.4179, 0, 0.6464]], "relaxed_in": "r²SCAN", "starting_structure": "a calculated one from the Alexandria database"}, "ground_state": {"method": "r²SCAN", "program": "dft", "energy_above_hull_meV_per_atom": 20, "magnetic_order": "none"}, "notes_on_the_results": {"notes": ["The undoped crystal's own electrons and holes change the coefficient by 10 μV/K or more up to 10¹⁹ per cm³ at 600 K and up to 10²⁰ at 900 K, and the second set's often at heavier doping and lower temperature too. Those values, of which some even have their sign reversed, hang on the gap, and on giving electrons and holes the same relaxation time. r²SCAN usually makes a gap too narrow.", "The bands have a gap of 0.41 eV, against a gap of 0.41 eV without spin–orbit coupling.", "Within 0.3 eV of their bottom, the conduction bands have minima at the zone-boundary point k = (0, 0, 0.5) (one valley). Here k is in the reciprocal axes of the conventional cell. Valleys with a barrier of under 15 meV between them count as one. Where two bands cross, the interpolation can make the crossing look like a valley.", "The sums count the calculated bands' states within 1.2 eV of the band edges, with BoltzTraP2's limit on the Fermi function's argument (fd._FD_XMAX) set to 60. For the second set, our script finds the mean squared velocity at each energy in bins of 0.005 meV, on up to eight randomly shifted k-meshes.", "BoltzTraP2 interpolated the bands from 628 k-points that symmetry leaves distinct, and misses further points near the edges by about 1 meV. The crystal's lattice planes lie up to 8.9 Å apart, so each k-point near a band edge was put on a line of 16 across the zone, at right angles to those planes. As a check, the sums were repeated with lines of half as many, and with a Fourier series that is smoother from one line to the next, each time with other random shifts. That changes the given tables of Seebeck coefficients and conductivities by 5% or less, with a coefficient's size taken as at least 86 μV/K and at most 500. Any that it changes by over 5%, or doesn't give, is null, as is an axis's coefficient wherever its conductivity is. So is any mass or power factor that rests on one, or itself changes by over 10%, or whose best doping isn't settled.", "The undoped values hang on the gap, and the coefficient above all on the assumption that electrons and holes have the same relaxation time. At 900 K the two sets disagree even in its sign, so the bands alone don't settle it. At 300 K they hold only for a perfect crystal, since a real one's defects can outnumber so few carriers."]}, "run_times": {"this_property": ["r²SCAN+SOC single point with band energies, 3 runs (12 atoms, 135 k-points): from 15 s (bands at 45 k-points) to 57 s (bands at 166 k-points) on 16 vCPUs, summing to 1.8 min.", "r²SCAN+SOC single point with band energies, 2 runs (12 atoms, 135 k-points): 1.7 min (bands at 199 k-points) and 2.2 min (bands at 198 k-points) on 16 vCPUs (Intel Xeon).", "BoltzTraP2, band interpolation and Boltzmann transport, 3 runs (12 atoms, 13 bands): from 12 s to 18 s (both of those: 628 irreducible k-points) on 4 vCPUs (AMD EPYC), summing to 46 s.", "BoltzTraP2, band interpolation and search for valleys (12 atoms, 13 bands, 237 irreducible k-points): 4 s on 4 vCPUs (Intel Xeon).", "Together these used 95 vCPU-minutes."]}}